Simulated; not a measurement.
{"formula": "CaPdGa4", "space_group": "Cmcm", "property": "Bader charges", "method": {"name": "r²SCAN, with Bader's analysis of the density", "program": "our DFT code", "known_error": "In our tests on over 100 crystals, our DFT code's and VASP's mean charges of an element differed by 0.01 e in the median, and by about 0.3 e at most, in perchlorates, where our DFT code's match a calculation with all the electrons."}, "notes": ["Sites are numbered by element in the order of the structure's list, and are given only where an element's atoms differ by 0.05 e or more.", "A Bader charge is not an oxidation state: in a salt it's usually smaller, and in an alloy it also counts how the atoms share the space.", "Our own script averages the atoms' charges, and gives any maximum of the density on a bond between two like atoms of a non-metal or metalloid to those atoms.", "Electrons between the atoms, as in an electride, count as an atom's unless the density has a maximum there."], "structure": {"cell": {"a": 4.244, "b": 15.487, "c": 6.726}, "sites": [["Ca", "4c", 0, 0.3744, 0.25], ["Pd", "4c", 0, 0.722, 0.25], ["Ga", "4a", 0, 0, 0], ["Ga", "4c", 0, 0.5625, 0.25], ["Ga", "8f", 0, 0.1775, 0.0522]], "relaxed_in": "r²SCAN", "starting_structure": "a calculated one from the Alexandria database"}, "values": {"mean_charges_e": {"Ca": 1.36, "Pd": -1.06, "Ga": -0.07}, "charges_of_unlike_sites_e": {"Ga1": -0.29, "Ga2": -0.1, "Ga3": 0.05}, "mean_basin_volumes_Å3": {"Ca": 13.5, "Pd": 20.8, "Ga": 19.0}}, "ground_state": {"method": "r²SCAN", "program": "our DFT code", "energy_above_hull_meV_per_atom": 45, "magnetic_order": "none"}, "run_times": {"this_property": ["Our DFT code, r²SCAN single point with Bader charges (12 atoms, 384 k-points): 43 s on 4 vCPUs (AMD EPYC)."]}}